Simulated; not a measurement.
{"formula": "CaAu2(SO4)4", "space_group": "C2/m", "property": "electronic permittivity and Born charges", "method": {"name": "HSE06 perturbation theory, with the ions held, on the structure from r²SCAN", "program": "dft", "known_error": "In our tests of HSE06 on 19 crystals without moments, the electronic permittivity was typically 2% from the measured one, and at worst 35% too low."}, "notes": ["The indices and the reflectance, at normal incidence, hold well below the gap and above the vibrations, and the polarisability is by Clausius and Mossotti's relation. A single permittivity is a mean over directions, and the single index and the reflectance follow from the mean electronic permittivity. The principal indices are listed lowest first, and the birefringence is their spread.", "Tensors have x along a and y in the plane of a and b, and a Born tensor is that of the atom at its site's listed position, with a row for each direction of the field. An element's sites are numbered in the structure's order.", "The structure's stability wasn't tested in HSE06.", "The values leave out spin–orbit coupling.", "The remaining notes are on the crystal's structure and ground state.", "In our tests on compounds of Rh, Ir, Pd, Pt or Au with oxygen or a halogen, the gap in r²SCAN was typically 30 to 50% narrower than HSE06's, which may itself be too wide."], "values": {"electronic_permittivity": 2.93, "refractive_index": 1.71, "principal_refractive_indices": [1.511, 1.715, 1.885], "birefringence": 0.374, "reflectance_below_the_gap": 0.069, "electronic_polarisability_Å3_per_formula_unit": 30.8, "electronic_permittivity_tensor": [[2.38, 0, 0.23], [0, 3.55, 0], [0.23, 0, 2.85]], "born_charges_e": [{"site": "Ca", "mean": 3.17, "tensor": [[2.82, 0, 0.49], [0, 3.02, 0], [-0.45, 0, 3.67]]}, {"site": "Au1", "mean": 2.26, "tensor": [[1.63, 0, 0.73], [0, 3.7, 0], [1.05, 0, 1.47]]}, {"site": "Au2", "mean": 2.22, "tensor": [[0.78, 0, -0.04], [0, 3.65, 0], [-0.17, 0, 2.21]]}, {"site": "S", "mean": 3.69, "tensor": [[2.69, 0.53, 0.41], [-2.14, 4.59, 0.75], [0.56, -0.21, 3.78]]}, {"site": "O1", "mean": -1.34, "tensor": [[-0.86, 0.24, -0.24], [1.21, -2.06, 0.98], [-0.58, 0.78, -1.1]]}, {"site": "O2", "mean": -1.45, "tensor": [[-1.01, -0.39, 0.24], [-0.05, -1.54, 0.44], [0.4, 0.69, -1.8]]}, {"site": "O3", "mean": -1.35, "tensor": [[-0.63, -0.32, -0.21], [0.24, -2.06, -1.49], [0.07, -0.73, -1.37]]}, {"site": "O4", "mean": -1.46, "tensor": [[-1.51, -0.68, -0.5], [-0.24, -1.52, -0.45], [-0.54, -0.45, -1.34]]}]}, "structure": {"cell": {"a": 9.098, "b": 8.933, "c": 8.687, "beta": 110.86}, "sites": [["Ca", "2a", 0, 0, 0], ["Au", "2c", 0, 0, 0.5], ["Au", "2d", 0, 0.5, 0.5], ["S", "8j", 0.1634, 0.2493, 0.7411], ["O", "8j", 0.0168, 0.3479, 0.674], ["O", "8j", 0.1378, 0.1576, 0.8654], ["O", "8j", 0.1691, 0.1527, 0.5972], ["O", "8j", 0.1956, 0.1615, 0.2105]], "relaxed_in": "r²SCAN", "starting_structure": "a guess, made by putting other elements into another crystal's structure, and relaxing or resizing it with learned potentials"}, "ground_state": {"method": "r²SCAN", "program": "dft", "energy_above_hull_meV_per_atom": 0, "magnetic_order": "none"}, "run_times": {"this_property": ["HSE06 single point (23 atoms, 12 k-points): 14 s on 16 vCPUs (AMD EPYC).", "HSE06 DFPT permittivity and Born charges with their ground state (23 atoms, 12 k-points, further k-points of its own for the field's response): 91 s on 16 vCPUs (AMD EPYC).", "Together these used 28 vCPU-minutes."]}}